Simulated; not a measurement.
{"formula": "Li2NpCl6", "space_group": "P4_2/mnm", "property": "effective masses", "method": {"name": "r²SCAN without spin–orbit coupling or phonons, as the bare bands' conductivity masses, averaged over each edge's carriers at 300 K", "program": "The DFT code and BoltzTraP2 26.3.1"}, "notes": ["A carrier's mass is the harmonic mean over directions.", "The distance to the next band is the least at one k-point, among the states within 0.1 eV of the edge.", "The masses are averaged over magnetic domains.", "The moments are held in their order, which a real crystal may have lost at 300 K. Another order, even of nearly the same energy, can halve or double a heavy mass.", "Values are capped at 50 mₑ. A heavier mass is only rough, and the interpolation's noise can make it far too light.", "In reality an actinide's 5f bands are much changed by spin–orbit coupling and by correlation, which are left out, so the figures for any edge that is made of them are only a rough guide.", "The remaining notes are on the crystal's structure and ground state.", "A partly filled 5f shell has several states in r²SCAN, and a calculation can end in one that is up to 0.1 eV per atom above the lowest, with another gap and another ranking of the magnetic orders.", "The ground state's moments on neptunium are the spins alone, without the orbital moments that spin–orbit coupling brings. The real moments on neptunium, and their order, may be quite different, or they may vanish.", "r²SCAN puts the filled 5f levels of neptunium too high and the empty ones too low, so the real gap may be much wider than r²SCAN's, as it was by 1.5 to 2 eV in our tests of three dioxides.", "With spin–orbit coupling a gap in r²SCAN is usually too narrow, so it needn't be nearer the real one than the gap without.", "r²SCAN can choose the wrong magnetic order, or give one to a crystal that really has none."], "caution": "Some of these results are doubtful; see the notes after them.", "values": {"electron_mass_mₑ": 15, "electron_masses_by_direction_mₑ": {"in the ab plane": 11, "along c": "over 50"}, "electron_density_of_states_mass_mₑ": 19, "effective_density_of_conduction_states_at_300_K_per_cm3": 2.1e+21, "distance_to_the_next_conduction_band_of_its_spin_eV": 0.0, "hole_mass_mₑ": 13, "hole_masses_by_direction_mₑ": {"in the ab plane": 23, "along c": 7.0}, "hole_density_of_states_mass_mₑ": 8.4, "effective_density_of_valence_states_at_300_K_per_cm3": 6.1e+20, "distance_to_the_next_valence_band_of_its_spin_eV": 0.0}, "structure": {"cell": {"a": 6.163, "c": 11.505}, "sites": [["Li", "4e", 0, 0, 0.3336], ["Np", "2a", 0, 0, 0], ["Cl", "4f", 0.3015, 0.3015, 0], ["Cl", "8j", 0.2998, 0.2998, 0.3312]], "relaxed_in": "r²SCAN", "starting_structure": "a calculated one from the Alexandria database"}, "ground_state": {"method": "r²SCAN", "program": "dft", "energy_above_hull_meV_per_atom": 0, "magnetic_order": "antiferromagnetic", "kind_of_order_is_decided_in_this_method": false}, "notes_on_the_results": {"notes": ["Electrons: 10.8 mₑ in the ab plane and 78 along c, with a harmonic mean of 15.2. Their density-of-states mass, with all bands and valleys, is 19.4 mₑ. At the edge's own wavevector, the next band of its spin lies 0.03 eV higher. Among the states within 0.1 eV of the edge, that vertical distance falls to zero.", "The gap of these bands, 1.74 eV, is well under HSE06's, 3.47, so their edges may be other states than the real ones, or have other shapes.", "The magnetic cell is twice as large as the crystal's primitive cell. That folds the bands, so the next band can be the same one, brought from another wavevector.", "A check of the slopes at some points suggests that the interpolation makes the electrons about 11% too heavy.", "The remaining notes are on the crystal's structure and ground state.", "Its orders lie further apart than couplings of spins could put them, mostly by their fillings of the 5f orbitals, so the order is in doubt."], "on_the_method": {"known_error": "We have no test on magnets or on bands as narrow as its electrons' and holes', whose masses depend strongly on the functional, and whose real carriers often hop as small polarons."}}, "run_times": {"this_property": ["r²SCAN single point with band energies, 8 runs (36 atoms, 54 k-points, spin-polarised): from 84 s (bands at 132 k-points) to 10 min (bands at 160 k-points) on 16 vCPUs, summing to 33 min.", "BoltzTraP2, band interpolation and Boltzmann transport (36 atoms, 28 bands, 357 irreducible k-points): 5 s on 4 vCPUs (AMD EPYC).", "Together these used 8.7 vCPU-hours."]}}